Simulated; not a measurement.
{"formula": "SbSI", "space_group": "Pnma", "property": "the electronic and static permittivities, Born charges and optical vibrations at Γ", "method": {"name": "the dielectric response, starting from the crystal as relaxed in PBE+D3", "program": "our DFT code", "run_in": "PBE+D3", "as_run": ["Our DFT code calculated the response to a field and the vibrations at Γ by perturbation theory in PBE+D3, for the relaxed crystal."], "by_quantity": ["birefringence: PBE+D3, of the electrons alone, at long wavelengths; in size", "refractive index: PBE+D3, of the electrons alone, at long wavelengths"], "in_general": "Perturbation theory gives the electronic permittivity and, except in most magnets, the Born charges. Where it can't take the ground state's functional, another stands in. Harmonic vibrations give the ions' part. Against measurements, r²SCAN's electronic permittivity was typically 5% off (HSE06's 2%), at worst 31% high or 66% low, and the top frequency 3%. Across 120 crystals, r²SCAN's static permittivity was typically 4% off below 20, and 21% above. Our DFT code gives the electrons' response and force constants. A repeat uses VASP. Our own scripts take slopes where runs give only forces or Berry phases, impose symmetry and sum rules, find the modes, and apply Gonze and Lee's formulas."}, "notes": ["Our DFT code calculated the response to a field and the vibrations at Γ by perturbation theory in PBE+D3, for the relaxed crystal."], "structure": {"cell": {"a": 8.447, "b": 4.061, "c": 10.106}, "sites": [["Sb", "4c", 0.1252, 0.25, 0.1236], ["S", "4c", 0.3424, 0.25, 0.4516], ["I", "4c", 0.009, 0.25, 0.6706]], "relaxed_in": "PBE+D3", "starting_structure": "a measured one from the Crystallography Open Database"}, "values": {"electronic_permittivity": 10.94, "static_permittivity": 55.5, "refractive_index": 3.307, "birefringence": 0.892, "lowest_optical_vibration_at_Γ_in_cm⁻¹": 29, "highest_vibration_at_Γ_without_the_longitudinal_shift_in_cm⁻¹": 310, "highest_vibration_at_Γ_with_the_longitudinal_shift_in_cm⁻¹": 313}, "notes_on_the_results": {"notes": ["Electronic permittivity ε∞, with the ions held: 8.19 along a, 14.08 along b and 10.54 along c, with a mean of 10.94. Well below the gap and above the vibrations, the mean gives a refractive index of 3.307, and the birefringence is 0.892.", "Born charges in e, as means over directions: Sb +4.44 (principal values +2.29, +4.11 and +6.91), S −2.26 (principal values −3.82, −2.13 and −0.82), I −2.18 (principal values −3.09, −2.70 and −0.75).", "Static permittivity, with the ions free and the cell held: 11.6 along a, 132 along b and 22.4 along c, with a mean of 55.5. Of the 44.5 that the ions add to the mean, 36.8 comes from the vibration at 49 cm⁻¹ (kinetic energy 53% Sb and 47% I). The lowest vibration that adds 0.1 or more is at 29 cm⁻¹ (51% I and 39% Sb), and adds 0.35. The polar vibrations' mean frequency, weighted by what each adds and taken over inverse squares, is 52 cm⁻¹.", "Optical vibrations at Γ, without the longitudinal shift, run from 29 to 310 cm⁻¹, and number 33. The lowest one's kinetic energy is 51% I and 39% Sb, and the highest one's 90% S. With the field that a long polar wave brings, the highest frequency in any direction is 313 cm⁻¹, and that vibration's kinetic energy is 79% S and 21% Sb."]}, "run_times": {"this_calculation": ["Our DFT code, PBE+D3 DFPT Γ-point phonons, permittivity and Born charges with their ground state (12 atoms, 40 k-points, 1,152-point k-mesh for the field's response in a reduced basis): 3.1 min on 16 vCPUs (AMD EPYC)."]}}